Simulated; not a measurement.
{"step": "SiH3N(CH3)2* → N(CH3)2* + SiH3*", "covered_by": "F*, 18 in the cell, or 13.2 a nm²", "face": "C54-TiSi₂(111)", "about": "Part of a network of reactions for the thermal atomic layer deposition of TiSi2 on itself. The slab was cut from the crystal at rev-vdW-DF2's lattice (a = 4.805, b = 8.267, c = 8.541 Å), and is 6.9 Å thick, with its lowest 42% of atoms held and Si outermost. In rev-vdW-DF2 it had the lowest surface energy of 26 endings of 9 low-index faces that aren't polar, each in its smallest cell, at chemical potentials midway between those of the film's equilibria with its two neighbouring solids. In rev-vdW-DF2's tests of this slab with Cl, CO and an adatom, a finer k-mesh than the energies' moved an energy of adsorption by up to 0.01 eV (1.1%), a wider cell (where the site was the same) by 0.006 eV (0.5%), and more held layers by 0.04 eV (3.5%), where the percentages are of those energies' mean size. The film is taken to be this form of the crystal, though it may grow in another, or be amorphous.", "method": "Plane-wave PAW DFT in our DFT code. rev-vdW-DF2 made the structures and vibrations, from starts that learned potentials proposed, and r²SCAN+rVV10, optB88-vdW and RPBE are single points on those structures. optB88-vdW is close kin to rev-vdW-DF2, so their agreement shows little. RPBE has no dispersion, so it binds large fragments too weakly, to the slab and to each other. A star marks what is adsorbed. Energies are electronic, with no zero-point energy unless they say so. PET-MAD ran with D3 dispersion. The slab is Ti24Si48, with its lowest 30 atoms held, in a cell of 1.36 nm² by 25 Å, with a dipole correction. Its k-mesh is 2×2 shifted for structures and 3×3 for energies, which are extrapolated from a Gaussian smearing of 0.2 eV. Each energy had a search for lower electronic states. rev-vdW-DF2's also tested for a magnet, and the other methods have spin only where it found one. In a bond or a structure the slab's atoms are marked (s) and the layer's (l), and z is from the slab's highest atom under the layer alone. Atoms count as bonded within 1.22 times the sum of their covalent radii plus 0.1 Å, and hollows of different stacking aren't told apart. Wavenumbers are with the slab held still, so by the reduced mass the stretch of a bond to one of its atoms is too low, by up to about half where that atom is much the lighter. The layer is held still too, so the stretch of a heavy atom's bond to one of its light atoms can be several times too low. The layer's copies are spectators, and whatever the equation names is added to them. Every structure has that same count, which stay whole on the slab but are arranged anew, and its energy is taken against the layer alone, as its own search arranged it, which needn't be the lowest way. What is added can squeeze the spectators into the rest of a small cell, which can cost more than on a wide face at this coverage. Only a metal atom that is added, bare or in a complex, may bond to spectators, and not if one of its ligands is their like. Any other bond to one counts as another species, and so as another step. Whether such a layer would form, or last at a process's temperature, isn't tested here. Each reactant and product is at its lowest found, in a cell of its own with the whole layer. But SiH3N(CH3)2* was sought by landing the free molecule, so a lower form may lie behind a barrier. A path may pass through such a form, and the values still count from the given one.", "the_layer_alone_in_rev-vdW-DF2": {"copies_by_their_bonds": {"F to 1 Si and 1 Ti": 10, "F to 1 Si": 8}, "it_rebuilds_the_face": "It moves atoms of the slab by up to about 1.6 Å."}, "search": "The learned potential PET-MAD began 18 scans and 40 guesses with the bonds half made, tried tops in 96 further arrangements of the spectators, and refined the lowest. DFT tried 1 of its lowest paths, and a lower one may exist. Moves between sites, of the spectators too, are taken to be faster than the step.", "known_errors": ["Against 15 barriers of small molecules on Ru, Rh, Ir and NiAl, derived from measurements (three are those of functionals that match molecular beams, one of them RPBE), the mean absolute error was 0.41 eV (46% of the mean size) in rev-vdW-DF2, 0.50 (55%) in r²SCAN+rVV10, 0.35 (39%) in optB88-vdW and 0.16 (18%) in RPBE. On average rev-vdW-DF2 put the 7 from the gas 0.56 eV (77%) too low, the 5 splittings on the surface 0.29 eV (31%) too low and the 3 recombinations 0.28 eV (22%) too high. In rev-vdW-DF2, 29 differences between them of over 0.2 eV (0.87 on average) were 58% off, and 86% had the right sign. So rev-vdW-DF2 missed our pass mark (0.2 eV and 25%, with differences under 50% off and 85% right in sign). RPBE met it. Trends between faces are barely tested. No measured case had a halogen, a precursor or a large ligand, or was on Mo or a silicide.", "That check is of clean faces. Among spectators only two values were checked, water's binding among O on Ru and CO's barrier to burning among O on Rh (with 0.44 of a layer, against the measured 0.5), and the mean absolute error was 0.18 eV (20% of the mean size) in rev-vdW-DF2, 0.33 (37%) in r²SCAN+rVV10, 0.18 (21%) in optB88-vdW and 0.27 (30%) in RPBE. These are too few for a pass.", "A lower arrangement may exist. A fragment that is no step's reactant has seldom had such a start.", "Of 161 random states and tops on covered faces, a search twice as long from another seed found one lower by over 0.1 eV for 29 (18%), by 1.12 eV at most, and only a higher one for 25. It found one for 1 of the 2 that had none.", "In 14 random cases with no spin in the narrower cells, VASP's r²SCAN+rVV10 gave the saddles' heights over their two ends within 0.008 eV of this program's on average (1.0% of their mean size), and 0.04 eV at worst."], "outcome": "The top is a saddle that was converged on DFT's forces, with a negative curvature along its mode. DFT relaxations from its two sides gave the structures before and after it. Those could stop at 0.05 eV/Å, so either may be a shelf and no true minimum.", "top_above_the_free_molecule_eV": {"covered": {"r²SCAN+rVV10": -0.7, "optB88-vdW": -0.71, "RPBE": 0.86, "signs": "differ, but only by RPBE's"}}, "in_rev-vdW-DF2": {"apart": {}, "along_the_path": {"before": {"eV_against_the_top_on_the_structures_mesh": -1.05, "parting_N5–Si10_Å": 1.85, "bonded": "N to 1 Si"}, "top": {"eV_against_the_top_on_the_structures_mesh": 0.0, "parting_N5–Si10_Å": 2.16, "bonded": "N to 1 Si; Si to 1 Si"}, "after": {"eV_against_the_top_on_the_structures_mesh": -0.37, "parting_N5–Si10_Å": 3.03, "bonded": "N to 1 Si; Si to 1 Si"}}, "at_the_top": {"bonds_to_the_slab_Å": {"N5–Si(s)": [1.83], "Si10–Si(s)": [2.87]}, "own_bonds_Å": {"C1–N5": 1.5, "N5–C6": 1.49, "N5–Si10": 2.16, "Si10–H11": 1.48, "Si10–H12": 1.5, "Si10–H13": 1.5}, "bader_charge_e": -0.18, "bader_charges_e": {"C1": 0.27, "N5": -1.43, "C6": 0.28, "Si10": 2.32}, "work_function_eV": {"the_layer_alone": 6.02, "with_it": 5.25}, "to_the_nearest_spectators_Å": ["H8–F(l) 2.05", "H8–F(l) 2.28", "H13–F(l) 2.48"], "structure_Å": "C1 0.00 0.00 2.00; H2 0.25 1.07 2.07; H3 -1.06 -0.12 1.78; H4 0.21 -0.48 2.97; N5 0.86 -0.65 0.96; C6 2.27 -0.41 1.36; H7 2.42 0.67 1.55; H8 2.95 -0.74 0.59; H9 2.49 -0.97 2.29; Si10 0.28 -2.74 1.07; H11 -1.05 -2.29 1.56; H12 1.35 -2.84 2.11; H13 0.05 -4.17 0.70; Si(s) 0.49 -0.10 -0.74; Si(s) 0.35 -2.88 -1.79; F(l) 3.50 -2.44 -0.41; F(l) 5.04 -0.49 -0.31; F(l) 0.48 -6.31 -0.47"}}, "notes": ["In rev-vdW-DF2 the reactant's state has a rearranged layer and slab, which by themselves lie 0.64 eV below those against which the top is taken. The path wasn't joined to it, so no energy or rate is taken from that state.", "The clean face's top is no saddle.", "The two faces' tops are bound in unlike ways, so their difference includes a change of path."], "doubts": ["Some of these results are doubtful; see the notes after them."], "notes_on_the_results": {"doubts": ["The top, with the layer, moves an atom of the slab by about 1.8 Å, so it doesn't simply lie on the face as that was cut.", "The layer itself may not last. In rev-vdW-DF2 a structure of it in which one of the slab's atoms left its site lay 0.96 eV lower, and was set aside."]}, "run_times": ["a search for a fragment's layers with the learned potential PET-MAD (102 atoms): 4,499 s on 16 vCPUs (AMD EPYC).", "anneals by molecular dynamics, and relaxations with a learned potential, and not DFT (90 atoms): 86 s on one shared H100.", "relaxations with a learned potential, and not DFT (90 atoms): 2 s on one shared H100.", "rev-vdW-DF2 relaxation of a slab in our DFT code, 5 runs (90 atoms): 73 to 214 s each on 16 vCPUs (AMD EPYC).", "rev-vdW-DF2 single point on a slab in our DFT code, with a search for lower electronic states, 6 runs (90 to 103 atoms): 20 to 350 s each on 16 vCPUs (AMD EPYC, Intel Xeon).", "a search for a fragment's poses with the learned potential PET-MAD (85 atoms): 1,448 s on 16 vCPUs (AMD EPYC).", "a search for a step's saddles with the learned potential PET-MAD, 2 runs (85 to 103 atoms): 876 to 2,139 s each on 16 vCPUs (AMD EPYC).", "a search for a fragment's poses among spectators with the learned potential PET-MAD (103 atoms): 1,643 s on 16 vCPUs (Intel Xeon).", "rev-vdW-DF2 search for a saddle and its ends in our DFT code, with the learned potential PET-MAD choosing the steps (103 atoms): 412 s on 16 vCPUs (AMD EPYC).", "r²SCAN+rVV10 single point on a slab in our DFT code, with a search for lower electronic states, 3 runs (90 to 103 atoms): 142 to 322 s each on 16 vCPUs (AMD EPYC, Intel Xeon).", "optB88-vdW single point on a slab in our DFT code, with a search for lower electronic states, 3 runs (90 to 103 atoms): 35 to 99 s each on 16 vCPUs (AMD EPYC, Intel Xeon).", "RPBE single point on a slab in our DFT code, with a search for lower electronic states, 3 runs (90 to 103 atoms): 34 to 50 s each on 16 vCPUs (AMD EPYC, Intel Xeon).", "rev-vdW-DF2 force constants of an adsorbate by finite differences in our DFT code, 3 runs (103 atoms): 420 to 1,291 s each on 16 vCPUs (AMD EPYC, Intel Xeon)."]}